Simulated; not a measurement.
{"formula": "KBiMgS3", "space_group": "P2_1/m", "property": "relaxed structure and formation energy", "method": {"name": "r²SCAN+rVV10", "program": "dft"}, "notes": ["The values with spin–orbit coupling rest on a further run, with no atom moved. All the others leave it out. In our tests on four compounds of Pb, formation energies lay 0.12 eV per atom below measured enthalpies on average without the coupling, and 0.03 below with it.", "The hull is built from a list of measured and predicted phases of these elements, in the same method. Most of those were relaxed by a learned potential and then loosely by DFT, which in a few left the potential's cell as it was.", "Without spin–orbit coupling, which lowers free atoms of Tl, Pb, Bi and Po, the cohesive energy is too high.", "A label such as S1 counts that element's sites, in the structure's order.", "Our list of phases has no other structure of this formula, so none was compared.", "Without spin–orbit coupling, the gap in r²SCAN+rVV10 of a compound of Pb, Bi or Po can be far wider than the real one, as it is in PbTe and Bi₂Te₃.", "With spin–orbit coupling a gap in r²SCAN+rVV10 is usually too narrow, so it needn't be nearer the real one than the gap without."], "values": {"formation_energy_eV_per_atom": -1.119, "energy_above_hull_meV_per_atom": 82, "cohesive_energy_eV_per_atom": 3.54, "band_gap_eV": 2.36, "gap_is_direct": false, "least_direct_gap_eV": 2.56, "density_g_per_cm3": 3.63, "volume_Å3_per_atom": 28.07, "magnetic_order": "none", "formation_energy_with_spin_orbit_eV_per_atom": -1.065, "band_gap_with_spin_orbit_eV": 1.75, "least_direct_gap_with_spin_orbit_eV": 1.91, "dimensions_of_bonding": 3, "is_polar": false, "nearest_neighbours_Å": {"Mg–S": 2.43, "Bi–S": 2.59, "K–S": 3.2}, "neighbours": {"K": "7 S at 3.20 to 3.41 Å", "Bi": "6 S (5 at 2.59 to 2.89 and 1 at 3.38 Å)", "Mg": "4 S (3 at 2.43 and 1 at 2.48 Å) [MgS₄ tetrahedron, angles 103 to 115°]", "S1": "1 Mg at 2.43 Å, 2 Bi at 2.80 Å and 3 K (1 at 3.22 and 2 at 3.41 Å)", "S2": "3 Bi (1 at 2.59 and 2 at 2.89 Å) and 2 K at 3.20 Å", "S3": "3 Mg (2 at 2.43 and 1 at 2.48 Å), 1 Bi at 3.38 Å and 2 K at 3.39 Å"}, "shortest_distances_of_other_pairs_Å": {"Mg–Mg": 3.07, "Bi–Mg": 3.6, "K–Mg": 3.84, "Bi–Bi": 3.94}, "lowest_mixture_of_other_formulas": [{"formula": "KBiS2", "space_group": "R-3m", "share_of_atoms": 0.667, "formation_energy_eV_per_atom": -0.952, "structure_is_from": "the Materials Project"}, {"formula": "MgS", "space_group": "Fm-3m", "share_of_atoms": 0.333, "formation_energy_eV_per_atom": -1.699, "structure_is_from": "the Materials Project"}], "energy_above_that_mixture_meV_per_atom": 82}, "structure": {"cell": {"a": 8.945, "b": 4.102, "c": 9.373, "beta": 101.71}, "sites": [["K", "2e", 0.1758, 0.25, 0.2143], ["Bi", "2e", 0.6532, 0.25, 0.1381], ["Mg", "2e", 0.0956, 0.25, 0.6014], ["S", "2e", 0.1341, 0.25, 0.8651], ["S", "2e", 0.574, 0.25, 0.857], ["S", "2e", 0.8177, 0.25, 0.4959]], "relaxed_in": "r²SCAN+rVV10", "before_relaxation": {"source": "a calculated one from the Alexandria database", "space_group": "P2_1/m", "cell": {"a": 9.22, "b": 4.139, "c": 9.526, "beta": 102.85}, "sites": [["K", "2e", 0.1839, 0.25, 0.2162], ["Bi", "2e", 0.6532, 0.25, 0.1377], ["Mg", "2e", 0.0943, 0.25, 0.6018], ["S", "2e", 0.1391, 0.25, 0.8643], ["S", "2e", 0.5689, 0.25, 0.8569], ["S", "2e", 0.8213, 0.25, 0.4947]]}}, "notes_on_the_results": {"notes": ["DFT reaches this structure both by itself and after a learned potential has taken the relaxation's first steps. No distortion of lower symmetry was looked for, except any that an order of spins or orbitals brings, so the crystal may be unstable against one.", "Through its 6 S, Bi shares edges with 4 Bi and 2 Mg, and a corner with 1 Mg. Through its 4 S, Mg shares edges with 2 Bi and 2 Mg, and corners with 1 Bi and 2 Mg (Mg–S–Mg 115°). That count leaves out K.", "The formation energy is relative to bcc K, rhombohedral Bi, hcp Mg and orthorhombic S₈.", "No moments survive from a start with parallel spins.", "The band gap is indirect, from a point near k = (0.48, 0.26, −0.48) to the zone-boundary point k = (0.5, 0, −0.5). The least direct gap lies at the zone-boundary point k = (0.5, 0, 0). Here k is in the reciprocal axes of the conventional cell."], "on_the_method": {"known_error": "On compounds with a large volume per atom in our tests, it missed measured formation enthalpies by 0.06 eV per atom and volumes by 1.7% on average. Its competing phases and elements may have used any of our builds. Put on one zero, their energies agreed within 0.13 meV per atom in nine of ten, but about one magnetic run in fifty ended in another state."}}, "run_times": {"relaxation_and_ground_state": ["The learned potential PET-MAD, first guess at the structure, which DFT may not use (12 atoms): 17 s on 4 vCPUs (AMD EPYC).", "r²SCAN+rVV10 single point, 3 runs (12 atoms, 24 k-points): from 10 s to 19 s (spin-polarised) on 4 vCPUs (Intel Xeon), summing to 46 s.", "r²SCAN+rVV10 single point (12 atoms, 120 k-points): 7 s on 16 vCPUs (Intel Xeon).", "r²SCAN+rVV10 relaxation (12 atoms, 24 k-points, 8 steps): 10 s on 16 vCPUs (Intel Xeon).", "r²SCAN+rVV10 relaxation (12 atoms, 18 k-points, 6 steps): 25 s on 4 vCPUs (Intel Xeon).", "r²SCAN+rVV10 single point with band energies, 2 runs (12 atoms, 30 k-points): 10 s (bands at 86 k-points) and 11 s (bands at 62 k-points) on 16 vCPUs (Intel Xeon).", "r²SCAN+rVV10 single point with band energies (12 atoms, 30 k-points, bands at 26 k-points): 14 s on 4 vCPUs (Intel Xeon).", "r²SCAN+rVV10+SOC single point with band energies, 2 runs (12 atoms, 24 k-points): 7 s (bands at 13 k-points) and 14 s (with a search for the band edges over many further k-points) on 16 vCPUs.", "Together these used 23 vCPU-minutes."]}}